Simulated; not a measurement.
{"formula": "NaY(SO4)2", "space_group": "P2_1/m", "property": "spin–orbit splittings at the band edges", "method": {"name": "r²SCAN with spin–orbit coupling", "program": "dft", "known_error": "In our tests on 11 semiconductors with no atom heavier than tellurium, r²SCAN's split-off energies were typically 5% under the measured ones (in Carrier and Wei, arXiv:cond-mat/0403409), while its gaps are usually too narrow, and its spin splittings have had only one test against measurement (Sakano et al., arXiv:1205.3005)."}, "notes": ["The bands, and so the gap, were made self-consistent with spin–orbit coupling, with no atom moved.", "The crystal has an inversion, which with time reversal keeps every level twofold, so no band's spins are split.", "Coordinates of k are in the reciprocal axes of the conventional cell.", "The remaining notes are on the crystal's structure and ground state.", "The gap in r²SCAN is typically 20 to 30% too narrow, by our tests."], "structure": {"cell": {"a": 4.671, "b": 6.898, "c": 9.527, "beta": 97.32}, "sites": [["Na", "2e", 0.1348, 0.25, 0.3457], ["Y", "2e", 0.1516, 0.25, 0.8188], ["S", "2e", 0.6398, 0.25, 0.0719], ["S", "2e", 0.6658, 0.25, 0.5867], ["O", "2e", 0.322, 0.25, 0.0651], ["O", "2e", 0.3616, 0.25, 0.6171], ["O", "2e", 0.6707, 0.25, 0.435], ["O", "2e", 0.7, 0.25, 0.9209], ["O", "4f", 0.1801, 0.5802, 0.3418], ["O", "4f", 0.2334, 0.5773, 0.8544]], "relaxed_in": "r²SCAN", "starting_structure": "a guess, made by putting other elements into another crystal's structure, and relaxing or resizing it with learned potentials"}, "values": {"r²SCAN_gap_without_the_coupling_eV": 6.12, "r²SCAN_gap_with_the_coupling_eV": 6.12, "valence_top_at": "near k = (0.5, 0.08, 0)", "conduction_bottom_at": "near k = (0, 0.46, 0.5)", "valence_spin_splitting_meV": 0, "valence_spin_splitting_coefficient_α_eV_Å": 0, "conduction_spin_splitting_meV": 0, "conduction_spin_splitting_coefficient_α_eV_Å": 0}, "ground_state": {"method": "r²SCAN", "program": "dft", "energy_above_hull_meV_per_atom": 0, "magnetic_order": "none"}, "notes_on_the_results": {"notes": ["Without the coupling, neither edge is a threefold level that lies clear of the other bands, so no split-off energy is given."]}, "run_times": {"this_property": ["r²SCAN+SOC single point with band energies (24 atoms, 30 k-points, with a search for the band edges over many further k-points): 30 s on 16 vCPUs (Intel Xeon)."]}}